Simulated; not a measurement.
{"title": "Diffusion of Ru through Pd₂Si, by Pd vacancies", "series": ["Guests in Pd₂Si, on the Pd site", "Ru in silicides, on a metal's site"], "method": "Plane-wave PAW DFT in our DFT code, in a neutral periodic cell of the ideal crystal, of fixed size, at 0 K, with no zero-point energy or spin–orbit coupling. The learned potential PET-OMat-S 1.0 proposed starting structures, and gives none of the values. r²SCAN relaxed them with quicker settings: a 2×2×2 k-mesh, a smearing of 0.2 eV, coarser grids, larger cores for a host's late metals, and plane waves that fade out around 390 eV. r²SCAN's energies are single points at those structures, on a 6×6×5 mesh (interpolated from a coarser one) with that cutoff at 450 eV and a search for lower electronic and magnetic states, and are extrapolated from a smearing of 0.1 eV to none. PBEsol, RPBE and optB86b-vdW gave single points on the coarse mesh, with spin only where r²SCAN has moments and with those structures stretched to each one's own lattice, and take r²SCAN's correction for the mesh.", "search": "The potential found 20 forms and tried 66 paths between them. r²SCAN then made 24 relaxations, screened the saddles that could matter by single points, and made 21 climbing-image elastic bands, from bent starts. No saddle's vibrations were calculated. The search allows one vacancy, within 5.1 Å of the guest, and at most one host atom on a wrong site, so it leaves out clusters of vacancies. This is diffusion through the perfect lattice, while in a real film grain boundaries are often much faster.", "definitions": "The migration barrier is the highest saddle of the lowest path found on which the guest can travel without end, over the defect's lowest form. The pair has to travel as a whole, so the vacancy must also get round the guest, or leave it and come back. A binding energy is positive where the two attract. The activation energies are the highest saddle over the lone guest on its site, with and without the cost of making the vacancy, and hold at low temperature while few guests are paired. But where a vacancy costs less than the binding energy, most guests on these sites are paired in equilibrium, so the one with equilibrium vacancies counts from the pair, and equals the migration barrier. Clusters aren't allowed for. A guest that prefers another sort of site has to pay that difference too. A removed host atom goes to a reservoir at either of two limits. Each is where the host meets that pure element (face-centred cubic Pd; diamond-cubic Si) or, if that comes first, where the other element's vacancies cost nothing. Each method has its own limits, which are named as in r²SCAN. These are outer bounds, which ignore antisites, the host's other compounds and any that the guest would form. A relaxation volume is by how much the defect would swell the crystal at a fixed shape (which the bulk modulus also assumes), and directions are on the conventional cell's three axes.", "known_errors": "Against measurements, the main method's activation energies with equilibrium vacancies, taken at a pure element's chemical potential or midway between the two and not at these records' narrower limits, were 51% off on average (2.25 eV, and at worst 101% too high, for Mo in MoSi₂) for 10 cases in TiC, ZrC, NbC, NiAl, MoSi₂, TiSi₂, CoSi₂ and TiN, and 9 were too high. That misses our mark for the values. The other functionals erred alike. The cell's size and the search's limits explain a part. The rest, which wasn't tested, is probably that real samples are off stoichiometry, and diffuse by clusters of defects or along boundaries. So diffusion in a real film may be many decades faster. The barrier wasn't checked apart from the other terms. In tests, a final mesh 1.6 times as dense moved 9 barriers by 0.01 eV on average (0.4% of their size, and 0.03 eV at most), and 21 vacancies' formation energies by 0.03 eV on average (1.4% of their size, and 0.13 eV at most). Cells of twice the size moved 14 barriers by 0.09 eV on average (3.0% of their size, and 0.39 eV at most), and 12 vacancies' formation energies by 0.07 eV on average (2.3% of their size, and 0.29 eV at most). VASP in our DFT code's place moved 7 barriers by 0.01 eV on average (0.3% of their size, and 0.02 eV at most), and 4 vacancies' formation energies by 0.01 eV on average (0.3% of their size, and 0.02 eV at most). The search can miss a lower path or form. Of 53 routes that a test searched again, twice as hard and with other potentials, 4 ended with a saddle or a resting form over 0.1 eV lower, and 2 with one that much higher, by up to 23% of the barrier. Binding energies are less sure in proportion. The denser mesh moved 7 of them by 0.03 eV on average (9% of their size, and 0.06 eV at most), and the larger cells moved 10 by 0.04 eV (10%, and 0.14 eV at most).", "host": {"name": "Pd₂Si", "structure": "Fe₂P type", "space_group": "P-62m (189)", "r²SCAN lattice constants, Å": [6.468, 6.468, 3.505], "r²SCAN bulk modulus, GPa": 194, "supercell": "108 sites, at least 11.2 Å from their images", "formation energy, eV per atom": {"r²SCAN": -0.69, "PBEsol": -0.76, "RPBE": -0.66, "optB86b-vdW": -0.67}, "r²SCAN mean Bader charges, e": {"Pd": -0.38, "Si": 0.77}, "r²SCAN chemical potentials, in eV from the pure elements'": {"Pd-rich": {"Pd": 0.0, "Si": -2.08}, "Si-rich": {"Pd": -1.04, "Si": 0.0}}}, "values": {"migration barrier, eV": {"r²SCAN": 1.41, "PBEsol": 1.53, "RPBE": 1.34, "optB86b-vdW": 1.45}, "vacancy's formation energy, eV": {"against pure Pd": {"r²SCAN": 1.57, "PBEsol": 1.71, "RPBE": 1.44, "optB86b-vdW": 1.64}, "Pd-rich": {"r²SCAN": 1.57, "PBEsol": 1.71, "RPBE": 1.44, "optB86b-vdW": 1.64}, "Si-rich": {"r²SCAN": 0.54, "PBEsol": 0.57, "RPBE": 0.45}}, "activation energy with equilibrium vacancies, eV": {"Pd-rich": {"r²SCAN": 2.88, "PBEsol": 3.12, "RPBE": 2.69, "optB86b-vdW": 2.92}, "Si-rich": {"r²SCAN": 1.84, "PBEsol": 1.97, "RPBE": 1.7, "optB86b-vdW": 1.91}}, "binding energy of the lowest pair, eV": {"r²SCAN": 0.1, "PBEsol": 0.13, "RPBE": 0.1, "optB86b-vdW": 0.16}, "activation energy at a fixed concentration of vacancies, eV": {"r²SCAN": 1.31, "PBEsol": 1.4, "RPBE": 1.25, "optB86b-vdW": 1.29}, "the path's highest hop that moves the guest": {"in which": "the guest moves 2.66 Å", "its top over the lowest pair, eV": {"r²SCAN": 1.41, "PBEsol": 1.53, "RPBE": 1.34, "optB86b-vdW": 1.45}}, "directions": "That barrier is for travel along [0 0 1] or any equivalent. A vacancy that goes further than 5.1 Å from the guest wasn't tried, and might open more directions at that barrier.", "migration barrier in all three dimensions (an upper bound), eV": {"r²SCAN": 1.63, "PBEsol": 1.93, "RPBE": 1.57, "optB86b-vdW": 1.77}}, "rates": {"about": "Each is log₁₀ of a rate in s⁻¹, as ν exp(−E/kT) with that functional's energy. ν is 3 THz, the frequency in a sine-shaped well of the limiting hop's r²SCAN height, length and mass. That leaves out the entropy and the number of equivalent hops, which can add two or more decades, and an error of 0.1 eV is 0.75 decades at 400 °C.", "one pair's passages over the highest saddle": {"100 °C": {"r²SCAN": -6.6, "PBEsol": -8.2, "RPBE": -5.7, "optB86b-vdW": -7.1}, "400 °C": {"r²SCAN": 1.9, "PBEsol": 1.0, "RPBE": 2.4, "optB86b-vdW": 1.6}, "800 °C": {"r²SCAN": 5.9, "PBEsol": 5.3, "RPBE": 6.2, "optB86b-vdW": 5.7}}}, "the lowest form, in r²SCAN": {"form": "The guest is on a site of Pd, 0.05 Å from its centre. Empty site: Pd (3.6 Å from the guest).", "guest's nearest atoms' distances, Å": {"Si": [2.33, 2.33, 2.36, 2.37], "Pd": [2.85, 2.85, 2.87, 2.89, 2.9, 2.92, 2.95, 2.95]}, "guest's Bader charge, e": -0.78, "guest's Bader volume, Å³": 16.5, "guest's moment, μB": 0.0, "relaxation volume, Å³": -6.3, "atoms around the guest (x y z from it, Å)": "Si -1.46 -1.82 0.01; Si -1.46 1.82 0.02; Si 1.69 0.00 1.65; Si 1.51 0.00 -1.83; Pd 0.23 -2.07 -1.94; Pd 0.22 2.07 -1.94; Pd -2.27 0.01 1.77; Pd 0.49 -2.26 1.74; Pd 0.48 2.26 1.74; Pd -2.11 0.01 -2.01; Pd 2.53 1.52 -0.12; Pd 2.53 -1.51 -0.12; Pd -0.01 0.00 3.42"}, "the highest saddle, in r²SCAN": {"on a hop in which": "the guest moves 2.66 Å", "guest's nearest atoms' distances, Å": {"Si": [2.28, 2.38, 2.46, 2.65], "Pd": [2.79, 2.85, 2.92, 2.93]}, "guest's Bader charge, e": -0.58, "guest's Bader volume, Å³": 19.0, "guest's moment, μB": 0.0, "relaxation volume, Å³": -2.2, "atoms around the guest (x y z from it, Å)": "Si -0.38 -1.66 1.52; Si -0.37 2.14 0.97; Si -0.48 -1.47 -1.91; Si 2.57 0.20 -0.61; Pd 1.11 0.20 -2.55; Pd 1.76 -2.13 -0.71; Pd -1.03 0.42 2.70; Pd 1.48 2.42 -0.72; Pd -2.72 -1.22 0.99; Si -0.36 2.12 -2.54; Pd -2.74 1.68 0.85"}, "path": {"about": "Energies here are r²SCAN's with the quicker settings, over form A, which is the lowest with the final ones. These hops can be repeated without end, and each round advances the guest by 3.51 Å along [0 0 1] on average.", "forms": {"A": {"energy, eV": 0.0, "form": "The guest is on a site of Pd, 0.05 Å from its centre. Empty site: Pd (3.6 Å from the guest)."}, "B": {"energy, eV": 0.02, "form": "The guest is on a site of Pd, 0.04 Å from its centre. Empty site: Pd (2.8 Å from the guest)."}, "C": {"energy, eV": 0.28, "form": "The guest is on a site of Pd, 0.37 Å from its centre. Empty or shared sites: Si (2.1 Å from the guest), Pd (2.5 Å from the guest), Si (3.9 Å from the guest), Si (4.3 Å from the guest), Si (7.1 Å from the guest). An atom of Si (2.4 Å from the guest) lies off the sites, 2.37 Å from an atom of Pd. An atom of Si (2.5 Å from the guest) lies off the sites, 2.41 Å from an atom of Pd. An atom of Si (5.2 Å from the guest) lies off the sites, 2.38 Å from an atom of Pd. An atom of Si (5.9 Å from the guest) lies off the sites, 2.34 Å from an atom of Pd."}, "D": {"energy, eV": 0.12, "form": "The guest is on a site of Pd, 0.04 Å from its centre. Empty site: Pd (4.2 Å from the guest)."}, "E": {"energy, eV": 0.14, "form": "The guest is on a site of Pd, 0.15 Å from its centre. Empty site: Pd (2.7 Å from the guest)."}, "F": {"energy, eV": 0.15, "form": "The guest is on a site of Pd, 0.05 Å from its centre. Empty site: Pd (3.5 Å from the guest)."}, "G": {"energy, eV": 0.13, "form": "The guest is on a site of Pd, 0.2 Å from its centre. Empty site: Pd (2.7 Å from the guest)."}, "H": {"energy, eV": 0.25, "form": "The guest is on a site of Pd, 0.01 Å from its centre. Empty site: Pd (3.4 Å from the guest)."}}, "hops": [{"from": "A", "to": "B", "in which": "an atom of Pd moves 2.53 Å", "top, eV": 0.65}, {"from": "B", "to": "C", "in which": "an atom of Si moves 1.75 Å and an atom of Si moves 1.26 Å", "top, eV": 0.41}, {"from": "C", "to": "D", "in which": "an atom of Pd moves 2.45 Å, an atom of Si moves 1.73 Å and an atom of Si moves 1.23 Å", "top, eV": 0.97}, {"from": "D", "to": "C", "in which": "an atom of Pd moves 2.45 Å, an atom of Si moves 1.73 Å and an atom of Si moves 1.23 Å", "top, eV": 0.97}, {"from": "C", "to": "B", "in which": "an atom of Si moves 1.75 Å and an atom of Si moves 1.26 Å", "top, eV": 0.41}, {"from": "B", "to": "E", "in which": "the guest moves 2.66 Å", "top, eV": 1.39}, {"from": "E", "to": "F", "in which": "an atom of Pd moves 2.62 Å", "top, eV": 0.72}, {"from": "F", "to": "G", "in which": "an atom of Pd moves 2.49 Å", "top, eV": 0.78}, {"from": "G", "to": "H", "in which": "an atom of Pd moves 2.64 Å", "top, eV": 0.95}, {"from": "H", "to": "G", "in which": "an atom of Pd moves 2.64 Å", "top, eV": 0.95}, {"from": "G", "to": "F", "in which": "an atom of Pd moves 2.49 Å", "top, eV": 0.78}, {"from": "F", "to": "E", "in which": "an atom of Pd moves 2.62 Å", "top, eV": 0.72}, {"from": "E", "to": "B", "in which": "the guest moves 2.66 Å", "top, eV": 1.39}, {"from": "B", "to": "A", "in which": "an atom of Pd moves 2.53 Å", "top, eV": 0.65}]}, "run_times": ["r²SCAN relaxation of the perfect supercell, in our DFT code (108 atoms): 83 s on 16 vCPUs (AMD EPYC).", "r²SCAN single points at the full cutoff, on the fine mesh with a search for lower electronic states, and on the coarse mesh, in our DFT code, 7 runs (107 to 108 atoms): 28 to 63 s each on one H100.", "single points in PBEsol, RPBE, optB86b-vdW, in our DFT code, 4 runs (107 to 108 atoms): 11 to 38 s each on one H100.", "relaxations of a reference crystal or molecule in each functional, in our DFT code, 8 runs (1 to 9 atoms): 6 to 83 s each on 8 vCPUs (AMD EPYC, Intel Xeon).", "a search for forms and paths with the learned potential PET-OMat-S 1.0, which only proposes structures (107 atoms): 607 s on 8 vCPUs (AMD EPYC).", "a stretch of the search for the lowest path, which is many r²SCAN relaxations and elastic bands, in our DFT code (107 atoms): 505 s on one H100.", "a search for single sites' forms with the learned potential PET-OMat-S 1.0, which only proposes structures, 2 runs (107 to 108 atoms): 146 to 696 s each on 4 vCPUs (AMD EPYC, Intel Xeon).", "r²SCAN relaxations of one site, in our DFT code, 2 runs (107 to 108 atoms): 553 to 579 s each on 8 vCPUs (AMD EPYC 9755, Intel Xeon)."]}